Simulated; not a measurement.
{"material": "amorphous Ge₃₈As₁₉Se₄₃", "nominal_atomic_percent": {"As": 19.0, "Ge": 38.0, "Se": 43.0}, "how_its_cells_were_made": "A learned potential (a NEP) cooled 6 melts of about 100 atoms (starting temperature 1200 K) at 0.7 K/ps, under 0.3 GPa, and another, PET-MAD, annealed them. VASP, in r²SCAN+rVV10 without spin, then relaxed each glass's atoms and volume at 0 K. The melts were cooled under a load, which was chosen to bring six trial glasses near their measured densities. So fast a quench leaves more disorder than a real glass has, and the composition may really crystallise or unmix.", "cell": "Number 1 of 6. One cell's values scatter about the glass's.", "atoms_in_the_cell": {"As": 18, "Ge": 37, "Se": 42}, "structure": {"method": "A learned potential's quench, last relaxed in r²SCAN+rVV10 by our DFT code.", "cubic_cell_side_angstrom": 13.809, "positions_angstrom": {"As": [[8.18, 9.31, 3.4], [1.16, 9.23, 2.15], [8.29, 5.94, 1.96], [7.6, 13.74, 7.52], [8.94, 0.71, 5.48], [13.0, 10.78, 2.14], [8.64, 6.64, 8.47], [11.62, 8.78, 2.4], [9.85, 8.2, 6.92], [2.97, 10.34, 10.53], [4.95, 13.79, 5.59], [12.3, 6.81, 1.04], [6.0, 9.02, 2.39], [4.35, 9.63, 4.12], [4.33, 13.58, 8.9], [4.08, 5.7, 1.85], [13.11, 4.87, 7.92], [2.37, 12.92, 7.56]], "Ge": [[11.48, 3.31, 1.48], [8.47, 7.44, 5.03], [1.85, 4.85, 8.36], [4.24, 3.35, 2.4], [6.97, 7.81, 9.93], [9.58, 9.38, 1.11], [3.72, 2.1, 8.7], [10.91, 1.47, 11.92], [12.55, 6.76, 9.4], [7.31, 2.38, 7.96], [0.44, 5.6, 2.24], [7.38, 7.1, 12.25], [5.56, 11.4, 5.34], [2.9, 10.89, 2.57], [12.66, 12.71, 7.78], [1.25, 1.64, 1.07], [5.5, 4.47, 10.58], [13.54, 7.96, 13.05], [10.8, 1.9, 8.34], [2.42, 6.86, 3.35], [12.21, 11.52, 13.76], [0.09, 5.67, 5.75], [8.01, 11.01, 5.13], [6.82, 0.71, 4.16], [7.38, 10.63, 13.07], [3.87, 12.69, 11.26], [7.55, 2.63, 13.35], [9.76, 7.88, 12.68], [4.65, 13.74, 1.59], [3.45, 0.24, 3.7], [5.33, 9.65, 10.64], [6.06, 6.6, 2.97], [7.93, 3.48, 1.88], [12.63, 0.15, 13.22], [3.12, 10.66, 8.12], [13.69, 9.23, 6.83], [9.49, 0.0, 9.07]], "Se": [[9.74, 5.84, 3.86], [5.24, 3.2, 7.12], [0.93, 4.08, 0.44], [6.28, 6.6, 5.36], [5.41, 10.37, 7.5], [6.33, 11.82, 11.01], [9.67, 12.52, 4.39], [0.92, 0.85, 12.47], [9.91, 11.73, 0.64], [12.63, 9.94, 12.01], [10.3, 6.25, 10.22], [2.68, 2.47, 3.95], [8.91, 9.72, 11.33], [12.54, 0.97, 1.67], [6.32, 3.09, 3.71], [1.93, 8.58, 13.78], [9.69, 2.33, 2.89], [5.08, 6.37, 9.28], [4.42, 1.99, 0.39], [12.96, 7.76, 5.11], [8.65, 10.23, 7.31], [12.91, 11.27, 5.91], [3.42, 3.35, 10.75], [2.46, 5.64, 5.55], [13.08, 4.31, 3.95], [3.72, 11.85, 0.51], [12.16, 0.93, 6.62], [12.17, 2.5, 10.16], [6.24, 4.96, 12.84], [2.19, 8.82, 6.95], [11.02, 12.06, 9.36], [6.95, 13.34, 2.08], [9.37, 3.48, 7.23], [8.93, 0.23, 11.36], [10.03, 3.42, 13.06], [7.21, 2.84, 10.28], [0.67, 12.79, 9.27], [0.16, 6.38, 11.28], [5.56, 8.62, 12.9], [1.65, 2.51, 7.68], [1.65, 12.55, 3.75], [12.46, 9.06, 8.84]]}}, "density": {"method": "The volume that VASP's r²SCAN+rVV10 gave after the learned potential's quench.", "known_error": "It was about 4% under the measured density in 32 chalcogenide glasses and films.", "g_per_cm3": 4.64}, "thermal_conductivity": {"method": "Calculated by the harmonic theory of Allen and Feldman, in r²SCAN+rVV10 without spin, by our plane-wave PAW DFT code. That relaxed the cell's atoms again at its volume, to 0.003 eV/Å, and found its force constants by perturbation theory, at 300 eV and Γ. They were interpolated to 4×4×4 wavevectors, with the long-ranged forces of the Born charges. A mode's diffusivity sums its couplings to the others by the heat flux, and we gave that sum's delta function a Gaussian's standard deviation of 0.45 meV, which is four spacings of the lower half of the modes. The modes have Bose–Einstein statistics, and the structure is frozen at every temperature. Anharmonicity, the long free paths of sound waves, any electrons' heat and a film's interfaces are left out.", "known_error": "It usually reads low, and it failed its check on changes. For about 35 chalcogenide glasses and films at room temperature, it gave a median of about 0.75 of the measured value, and 0.6 to 1.15 for eight in ten. Most bulk selenides read about 0.7, as did Ge₂Sb₂Te₅, the best-measured film, while one laboratory's films and two Te-rich glasses mostly read high. It followed the changes among bulk Ge–Ga–Se glasses, but among like tellurides it did worse than assuming none. Other temperatures are unchecked, and many such glasses soften or crystallise below 600 K.", "at_300_k_w_per_m_k": 0.18, "along_x_y_and_z_at_300_k_w_per_m_k": [0.184, 0.195, 0.159], "by_temperature_w_per_m_k": {"100 K": 0.159, "150 K": 0.17, "200 K": 0.175, "250 K": 0.178, "300 K": 0.18, "400 K": 0.181, "500 K": 0.182, "600 K": 0.182}}, "dielectric_response": {"method": "Perturbation theory in r²SCAN+rVV10 by our DFT code, on one shifted k-point, with the ions' part from the harmonic modes at Γ. One soft mode can dominate that part in a cell.", "known_error": "These weren't checked against measurements, and defect levels in a quenched cell's gap can inflate them. In 99 chalcogenide cells the electronic constant was a median 6% above that of a method in VASP, and the static one 9%. In this cell, the program warned that the k-points may be too few for this response.", "electronic_dielectric_constant": 9.97, "static_dielectric_constant": 15.1, "mean_born_charges_e": {"As": -0.26, "Ge": 1.98, "Se": -1.64}}, "run_times": ["r²SCAN+rVV10 relaxation, perturbation theory with a field and Allen–Feldman sums in our DFT code (97 atoms): 900 s on 16 vCPUs (AMD EPYC)."]}